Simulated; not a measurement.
{"formula": "LiB6C", "space_group": "Amm2", "property": "Raman spectrum", "method": {"name": "harmonic modes at Γ, from force constants, Born charges and Raman tensors by perturbation theory in r²SCAN, with Placzek's formula for a powder's areas at 532 nm and 300 K, off resonance", "program": "The DFT code, with our own scripts for the modes, their symmetries and their areas", "known_error": "In our tests on 40 insulators, half of 110 measured Raman lines were met within 1.4%, and nine in ten within 7%; the line of largest area was the one that is measured strongest in 8 of 10 crystals (whose spectra we took from memory), and no efficiency was set against a measured one."}, "notes": ["Strongest means of largest area. Widths aren't calculated, and a narrow line may stand taller.", "Only a few kinds of bond are examined in naming a mode's motion, so it may also stretch others.", "Polar modes are given at their transverse frequencies, with only the Raman area that is scattered within about 15 cm⁻¹ of those. Their longitudinal and oblique waves scatter at other frequencies, and are left out of the lines, the total and the shares.", "Stability away from Γ wasn't calculated.", "The remaining notes are on the crystal's structure and ground state.", "The gap in r²SCAN is typically 20 to 30% too narrow, by our tests."], "caution": "Some of these results are doubtful; see the notes after them.", "structure": {"cell": {"a": 4.693, "b": 8.987, "c": 5.635}, "sites": [["Li", "4d", 0, 0.206, 0], ["B", "4c", 0.3171, 0, 0.0634], ["B", "4c", 0.3166, 0, 0.578], ["B", "4e", 0.5, 0.1694, 0.158], ["B", "4e", 0.5, 0.169, 0.4829], ["B", "8f", 0.1937, 0.0978, 0.3214], ["C", "4c", 0.146, 0, 0.8194]], "relaxed_in": "r²SCAN", "starting_structure": "a calculated one from the Materials Project"}, "values": {"lines_allowed_by_symmetry": 45, "strongest_line_cm-1": 1501, "strongest_line_percent_of_area": 50, "strongest_line_efficiency_1e-9_per_cm_per_sr": 3000, "total_efficiency_1e-9_per_cm_per_sr": 6100, "lines": [{"frequency_cm-1": 265, "symmetry": "A2", "area_percent_of_strongest": "<1", "kinetic_energy_and_motion": "Li 98%"}, {"frequency_cm-1": 291, "symmetry": "B1", "area_percent_of_strongest": "<1", "kinetic_energy_and_motion": "Li 91%"}, {"frequency_cm-1": 324, "symmetry": "A1", "area_percent_of_strongest": "<1", "kinetic_energy_and_motion": "Li 94%"}, {"frequency_cm-1": 349, "symmetry": "B2", "area_percent_of_strongest": "<1", "kinetic_energy_and_motion": "Li 77%"}, {"frequency_cm-1": 471, "symmetry": "B2", "area_percent_of_strongest": "<1", "kinetic_energy_and_motion": "B 51%, C 25%, Li 24%"}, {"frequency_cm-1": 478, "symmetry": "A2", "area_percent_of_strongest": "<1", "kinetic_energy_and_motion": "B 75%, C 25%"}, {"frequency_cm-1": 491, "symmetry": "B2", "area_percent_of_strongest": "<1", "kinetic_energy_and_motion": "B 82%"}, {"frequency_cm-1": 496, "symmetry": "B1", "area_percent_of_strongest": "<1", "kinetic_energy_and_motion": "B 79%, C 21%"}, {"frequency_cm-1": 498, "symmetry": "A1", "area_percent_of_strongest": "<1", "kinetic_energy_and_motion": "Li 53%, B 47%"}, {"frequency_cm-1": 512, "symmetry": "B1", "area_percent_of_strongest": "<1", "kinetic_energy_and_motion": "B 72%, C 28%"}, {"frequency_cm-1": 521, "symmetry": "A2", "area_percent_of_strongest": "<1", "kinetic_energy_and_motion": "B 100%"}, {"frequency_cm-1": 530, "symmetry": "B2", "area_percent_of_strongest": "<1", "kinetic_energy_and_motion": "Li 52%, B 25%, C 23%"}, {"frequency_cm-1": 531, "symmetry": "A1", "area_percent_of_strongest": "<1", "kinetic_energy_and_motion": "B 56%, Li 34%"}, {"frequency_cm-1": 587, "symmetry": "A2", "area_percent_of_strongest": "<1", "kinetic_energy_and_motion": "B 85%"}, {"frequency_cm-1": 615, "symmetry": "B2", "area_percent_of_strongest": "<1", "kinetic_energy_and_motion": "B 69%, Li 19%"}, {"frequency_cm-1": 658, "symmetry": "A2", "area_percent_of_strongest": "<1", "kinetic_energy_and_motion": "B 94%"}, {"frequency_cm-1": 661, "symmetry": "A1", "area_percent_of_strongest": "<1", "kinetic_energy_and_motion": "B 75%, C 21%"}, {"frequency_cm-1": 663, "symmetry": "B1", "area_percent_of_strongest": "<1", "kinetic_energy_and_motion": "B 93%"}, {"frequency_cm-1": 668, "symmetry": "A2", "area_percent_of_strongest": "<1", "kinetic_energy_and_motion": "B 84%, C 16%"}, {"frequency_cm-1": 691, "symmetry": "B1", "area_percent_of_strongest": "<1", "kinetic_energy_and_motion": "B 86%"}, {"frequency_cm-1": 704, "symmetry": "B2", "area_percent_of_strongest": 1, "kinetic_energy_and_motion": "B 100%"}, {"frequency_cm-1": 707, "symmetry": "A1", "area_percent_of_strongest": 2, "kinetic_energy_and_motion": "B 98%"}, {"frequency_cm-1": 734, "symmetry": "B2", "area_percent_of_strongest": "<1", "kinetic_energy_and_motion": "B 99%"}, {"frequency_cm-1": 744, "symmetry": "B2", "area_percent_of_strongest": "<1", "kinetic_energy_and_motion": "B 96%"}, {"frequency_cm-1": 776, "symmetry": "B1", "area_percent_of_strongest": "<1", "kinetic_energy_and_motion": "B 99%"}, {"frequency_cm-1": 780, "symmetry": "A1", "area_percent_of_strongest": "<1", "kinetic_energy_and_motion": "B 87%"}, {"frequency_cm-1": 783, "symmetry": "A2", "area_percent_of_strongest": "<1", "kinetic_energy_and_motion": "B 74%, C 25%"}, {"frequency_cm-1": 791, "symmetry": "B1", "area_percent_of_strongest": "<1", "kinetic_energy_and_motion": "B 91%"}, {"frequency_cm-1": 800, "symmetry": "A2", "area_percent_of_strongest": "<1", "kinetic_energy_and_motion": "B 98%"}, {"frequency_cm-1": 820, "symmetry": "B2", "area_percent_of_strongest": "<1", "kinetic_energy_and_motion": "B 91%"}, {"frequency_cm-1": 824, "symmetry": "A1", "area_percent_of_strongest": 2, "kinetic_energy_and_motion": "B 98%"}, {"frequency_cm-1": 844, "symmetry": "B1", "area_percent_of_strongest": 1, "kinetic_energy_and_motion": "B 82%, C 18%"}, {"frequency_cm-1": 854, "symmetry": "A1", "area_percent_of_strongest": 1, "kinetic_energy_and_motion": "B 99%"}, {"frequency_cm-1": 868, "symmetry": "A2", "area_percent_of_strongest": "<1", "kinetic_energy_and_motion": "B 89%"}, {"frequency_cm-1": 902, "symmetry": "A1", "area_percent_of_strongest": 1, "kinetic_energy_and_motion": "B 89%"}, {"frequency_cm-1": 935, "symmetry": "B1", "area_percent_of_strongest": "<1", "kinetic_energy_and_motion": "B 92%"}, {"frequency_cm-1": 937, "symmetry": "B2", "area_percent_of_strongest": "<1", "kinetic_energy_and_motion": "B 97%"}, {"frequency_cm-1": 946, "symmetry": "A1", "area_percent_of_strongest": 29, "kinetic_energy_and_motion": "B 100%"}, {"frequency_cm-1": 1003, "symmetry": "B2", "area_percent_of_strongest": 1, "kinetic_energy_and_motion": "B 100%"}, {"frequency_cm-1": 1012, "symmetry": "A1", "area_percent_of_strongest": 7, "kinetic_energy_and_motion": "B 100%"}, {"frequency_cm-1": 1047, "symmetry": "B1", "area_percent_of_strongest": 1, "kinetic_energy_and_motion": "B 81%, C 19%; stretches B–C"}, {"frequency_cm-1": 1049, "symmetry": "A1", "area_percent_of_strongest": 21, "kinetic_energy_and_motion": "B 98%"}, {"frequency_cm-1": 1153, "symmetry": "A1", "area_percent_of_strongest": "<1", "kinetic_energy_and_motion": "B 67%, C 33%; stretches B–C"}, {"frequency_cm-1": 1205, "symmetry": "B1", "area_percent_of_strongest": 26, "kinetic_energy_and_motion": "C 60%, B 40%; turns C₂ groups"}, {"frequency_cm-1": 1501, "symmetry": "A1", "area_percent_of_strongest": 100, "kinetic_energy_and_motion": "C 97%; stretches C–C"}], "optical_modes_by_where_symmetry_allows_them": {"Raman": "9A2", "Raman and infrared": "14A1 + 11B1 + 11B2"}, "mean_electronic_permittivity": 7.1}, "ground_state": {"method": "r²SCAN", "program": "dft", "energy_above_hull_meV_per_atom": 0, "magnetic_order": "none"}, "notes_on_the_results": {"notes": ["In the vibration at 1501 cm⁻¹, with the largest move of an atom taken as 0.1 Å, the first-order changes of length include +0.20 Å for C–C (1.37 Å long), −0.07 to −0.06 Å for B–C (1.58 to 1.59 Å long), 0.00 to +0.02 Å for B–B (1.72 to 1.83 Å long, and changing most at 1.72) and +0.03 Å for Li–C (2.22 Å long).", "For the three strongest lines, the sites with at least 15% of the kinetic energy are: C (97%) in the A1 line at 1501 cm⁻¹; B5 (66%) and B2 (19%) in the A1 line at 946 cm⁻¹; C (60%) and B2 (28%) in the B1 line at 1205 cm⁻¹. An element's sites are numbered in the structure's order.", "With a least direct gap of only 1.55 eV in r²SCAN, the Raman strengths are rough, and in our test a gap of 1.2 eV gave ZnO the wrong strongest line. They grow fast as a gap narrows, so any error in the gap shows in them, and a laser of 2.33 eV that is near the real gap, or above it, gives other strengths, by resonance."]}, "run_times": {"this_property": ["r²SCAN DFPT Γ-point phonons, permittivity and Born charges with their ground state (16 atoms, 120 k-points, further k-points of its own for the field's response): 23 s on 16 vCPUs (AMD EPYC).", "r²SCAN DFPT Raman tensors and χ⁽²⁾ with their ground state (16 atoms, 5×5×5 k-mesh, 576-point k-mesh for the density and further k-points of its own for the field's response): 1.7 min on 16 vCPUs (AMD EPYC).", "Together these used 33 vCPU-minutes."]}}